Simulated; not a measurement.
{"formula": "Cs2TlInBr6", "space_group": "Fm-3m", "property": "phonon spectrum", "method": {"name": "harmonic phonons by finite displacements in r²SCAN+rVV10", "program": "Our DFT code for the forces and phonopy 4.13 for the interpolation, with our own scripts for the force constants and sums", "known_error": "In our tests of r²SCAN, 11 of 136 crystals with a measured structure had an imaginary mode, and in 7 crystals whose lowest mode was at 20i to 73i cm⁻¹, VASP's lay within 9 cm⁻¹ of it."}, "notes": ["The force constants are from frozen waves at 6 distinct wavevectors, on a superlattice that is at least 22 Å across.", "The LO–TO splitting is from Born charges and ε∞ found by perturbation theory in our DFT code with r²SCAN.", "The optical frequencies at Γ are without the shift of the longitudinal modes.", "The zone's boundary is listed only where a wave doubles the cell.", "The dispersion's lines are in the reciprocal axes of the conventional cell, and run from Γ up to the wave that doubles the primitive cell. A point with * is interpolated, which is least sure for the lowest branches, and can make a real mode imaginary. At ζ = 0 the longitudinal modes have their shift for that direction.", "A negative frequency is an imaginary one.", "The vibrations are calculated without spin–orbit coupling, which can shift them with such heavy atoms.", "The remaining notes are on the crystal's structure and ground state.", "Without spin–orbit coupling, the gap in r²SCAN+rVV10 of a halide of Tl or Pb is typically about 10% too narrow."], "caution": "Some of these results are doubtful; see the notes after them.", "structure": {"cell": {"a": 11.499}, "sites": [["Cs", "8c", 0.25, 0.25, 0.25], ["Tl", "4a", 0, 0, 0], ["In", "4b", 0.5, 0.5, 0.5], ["Br", "24e", 0.2675, 0, 0]], "relaxed_in": "r²SCAN+rVV10", "starting_structure": "a calculated one from the Materials Project"}, "values": {"has_imaginary_modes": true, "most_imaginary_frequency_cm-1": -24, "most_imaginary_at": "Γ", "highest_frequency_cm-1": 207, "optical_frequencies_at_gamma_cm-1": [-24, -24, -24, 30, 30, 30, 30, 30, 30, 48, 48, 48, 50, 50, 50, 77, 77, 77, 108, 108, 108, 137, 137, 177, 177, 177, 179], "highest_longitudinal_frequency_at_gamma_cm-1": 205, "frequencies_at_zone_boundary_cm-1": {"X": [-23, 12, 12, 15, 15, 24, 26, 26, 26, 32, 32, 43, 48, 48, 50, 55, 55, 59, 75, 75, 80, 108, 108, 109, 137, 157, 177, 177, 178, 178], "L": [-16, -14, -14, 28, 28, 28, 28, 29, 32, 37, 37, 46, 49, 51, 51, 57, 57, 63, 76, 76, 79, 99, 99, 104, 123, 123, 179, 185, 185, 207]}, "dispersion_cm-1": {"(ζ, 0, 0)": {"ζ = 0": [-24, -24, -24, 0, 0, 0, 30, 30, 30, 30, 30, 35, 48, 48, 48, 50, 50, 70, 77, 77, 77, 108, 108, 109, 137, 137, 177, 177, 179, 205], "ζ = 1/2": [-23, -16, -16, 11, 11, 28, 28, 28, 31, 31, 31, 48, 48, 49, 50, 52, 52, 58, 76, 76, 79, 102, 108, 108, 137, 138, 177, 177, 178, 200], "ζ = 1": [-23, 12, 12, 15, 15, 24, 26, 26, 26, 32, 32, 43, 48, 48, 50, 55, 55, 59, 75, 75, 80, 108, 108, 109, 137, 157, 177, 177, 178, 178]}, "(ζ, ζ, 0)": {"ζ = 0": [-24, -24, -24, 0, 0, 0, 30, 30, 30, 30, 30, 35, 48, 48, 48, 50, 50, 70, 77, 77, 77, 108, 108, 109, 137, 137, 177, 177, 179, 205], "ζ = 1/2": [-15, -15, -15, 16, 27, 28, 28, 30, 31, 33, 37, 47, 47, 49, 51, 54, 57, 61, 76, 77, 78, 99, 103, 108, 123, 138, 177, 179, 185, 202], "ζ = 1": [-23, 12, 12, 15, 15, 24, 26, 26, 26, 32, 32, 43, 48, 48, 50, 55, 55, 59, 75, 75, 80, 108, 108, 109, 137, 157, 177, 177, 178, 178]}, "(ζ, ζ, ζ)": {"ζ = 0": [-24, -24, -24, 0, 0, 0, 30, 30, 30, 30, 30, 35, 48, 48, 48, 50, 50, 70, 77, 77, 77, 108, 108, 109, 137, 137, 177, 177, 179, 205], "ζ = 1/4*": [-20, -20, -20, 18, 18, 26, 30, 30, 31, 33, 33, 38, 47, 49, 49, 53, 53, 68, 77, 77, 78, 104, 104, 106, 131, 131, 179, 180, 180, 205], "ζ = 1/2": [-16, -14, -14, 28, 28, 28, 28, 29, 32, 37, 37, 46, 49, 51, 51, 57, 57, 63, 76, 76, 79, 99, 99, 104, 123, 123, 179, 185, 185, 207]}}, "density_of_states": {"bin_width_cm-1": 20, "percent_of_modes": [4, 25, 21, 12, 1, 9, 5, 1, 6, 6, 2], "percent_imaginary": 8.5}, "mean_frequency_cm-1": null, "zero_point_energy_meV_per_atom": null, "vibrational_entropy_J_per_K_mol_atoms": null, "isochoric_heat_capacity_J_per_K_mol_atoms": null}, "ground_state": {"method": "r²SCAN+rVV10", "program": "our DFT code", "energy_above_hull_meV_per_atom": 30, "magnetic_order": "none"}, "notes_on_the_results": {"notes": ["There are imaginary modes at 6 of the 6 wavevectors that were calculated. The lowest calculated mode is 24i cm⁻¹ at Γ. It has 100% of its kinetic energy on Br. Br moves furthest. So the crystal would probably distort at 0 K, unless zero-point motion prevents it. Heat can make such a structure stable, which harmonic phonons can't show.", "The sums over the modes don't count as values, since they need every mode to be real. With every imaginary mode, which is 8.5% of all, taken as a real one of the same size, the sums over the zone give a mean frequency of 73 cm⁻¹, a zero-point energy of 13.5 meV per atom, and at 298 K an entropy of 59.0 and a heat capacity of 24.6 J/(K·mol of atoms). The lowest gap in the spectrum runs from 80 to 99 cm⁻¹."]}, "run_times": {"this_property": ["Our DFT code, r²SCAN+rVV10 single point (10 atoms, 4×4×4 k-mesh): 16 s on 4 vCPUs (Intel Xeon).", "Our DFT code, r²SCAN+rVV10 single point, 24 runs: from 5 s (10 atoms, 4×4×4 k-mesh) to 75 s (40 atoms, 16 k-points) on 16 vCPUs, summing to 11 min.", "Our DFT code, r²SCAN DFPT permittivity and Born charges with their ground state (10 atoms, 4×4×4 k-mesh, further k-points of its own for the field's response): 11 s on 16 vCPUs (AMD EPYC).", "phonopy, phonon spectrum and thermal properties from given force constants (10 atoms): 3 s on 4 vCPUs (AMD EPYC).", "phonopy, phonon density of states from given force constants (10 atoms): 4 s on 4 vCPUs (AMD EPYC).", "phonopy, phonon dispersion from given force constants (10 atoms): 3 s on 4 vCPUs (AMD EPYC).", "Together these used 3.1 vCPU-hours."]}}